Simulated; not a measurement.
{"molecule": "NiCl2(SMe2)", "what": "The cross section and rate for the ionisation of dichloro(dimethyl sulfide)nickel by electrons, with its polarisability, in the gas", "formula": "C2H6Cl2NiS", "ligands": {"SMe2": "dimethyl sulfide"}, "about": "Each species is calculated as one molecule in vacuum, in its lowest form found. Molecules are chosen to fill series, and some have never been made.", "series": ["The ions of MCl2(SMe2), in the gas", "The ions of NiCl2L (L neutral), in the gas"], "method": {"structure": "The lowest form found of the neutral, a triplet, from starts that the learned potential OrbMol-v2 proposed. It was relaxed in ωB97X-D3(BJ), in PySCF.", "cross_section": "The binary-encounter-Bethe (BEB) model of Kim and Rudd (Phys. Rev. A 50, 3954), a formula with no fitted constant, on the binding and kinetic energies of Hartree–Fock orbitals from PySCF 2.15.1. Those are in def2-TZVP. The level with the largest share (89%) of the orbital that ωB97X-D3(BJ)'s ion lacks is moved to ωB97M-V's vertical ionisation energy, as is any that lies above that, and the others keep Hartree–Fock's energies, which are often too deep. The rates depend strongly on those levels, so they're rougher than the peak. It's the total over all the ions that a collision gives, but leaves out excitation followed by autoionisation. Orbitals of like energies are listed together. Atoms beyond Ne have that basis uncontracted, and SBKJC core potentials, after Huo and Kim (Chem. Phys. Lett. 319, 576). Ionisation from those cores is left out.", "on_G₀W₀'s_levels": "The same sum, on ωB97X-D3(BJ)'s orbitals in that basis, with their binding energies from PySCF's G₀W₀ (density-fitted, by analytic continuation), and with no level moved. Each estimates a band of the photoelectron spectrum, without spin–orbit coupling, though beyond about 20 eV a real band often breaks up into satellites. Levels that DFT puts deeper than 40 eV only keep DFT's energies, and are marked so. A level's make-up is Löwdin's, in the free atoms' orbitals. Each spin has levels of its own, which only roughly stand for the ion's multiplets.", "dipole_and_polarisability": "ωB97M-V without its VV10 term, in PySCF, with all electrons in x2c-TZVPPall and diffuse functions. The polarisability is the electronic part alone, from the dipole in small static fields."}, "checks_against_measurements": ["On 1 measured peak cross section of a transition metal's compound, BEB on Hartree–Fock's levels is off by 0.30 Å² (2.0%), but that is too few to judge. BEB on G₀W₀'s levels is off by 9.7%.", "The rates, and the cross sections away from the peak, aren't checked.", "On 23 measured first photoelectron bands of transition metals' compounds (mostly closed shells), G₀W₀ is off by a mean of 0.25 eV (2.6%) and at most 0.7 eV, which passes the limit of 5% that was set beforehand. Their deeper levels aren't checked.", "On 16 measured polarisabilities (of hydrides, halides, three metallocenes and OsO4), ωB97M-V is off by a mean of 0.31 Å³ (3.6%), which passes the limit of 6% that was set beforehand, as do its trends. It had no case like this one, so this counts as unchecked."], "doubts": ["Some of these results are doubtful; see the notes after them."], "vertical_ionisation_energy_eV": {"ωB97M-V": 9.56, "PBE0-D3(BJ)": 9.27, "r²SCAN-D4": 8.83, "B2GP-PLYP-D3(BJ)": 9.63, "CCSD(T)": 9.55}, "Hartree–Fock_orbitals_[binding_eV,kinetic_eV,electrons]": [[10.6, 35.8, 1, "moved to the ionisation energy"], [11.2, 28.1, 1], [11.3, 35.7, 1], [11.5, 30.1, 2], [11.8, 23.4, 3], [12.0, 22.6, 2], [12.5, 26.6, 2], [12.9, 30.6, 1], [13.0, 37.5, 1], [14.1, 32.9, 1], [14.2, 29.0, 1], [14.7, 29.6, 2], [16.5, 28.1, 2], [16.8, 28.2, 1], [16.8, 34.1, 1], [17.5, 81.8, 2], [17.6, 26.3, 2], [17.9, 134.6, 1], [18.1, 197.4, 1], [18.5, 217.0, 1], [20.0, 238.6, 2], [20.4, 236.0, 1], [21.6, 215.7, 1], [21.8, 247.8, 1], [23.4, 25.7, 1], [23.6, 44.4, 1], [27.0, 34.1, 2], [28.2, 16.2, 3], [28.5, 21.1, 1], [30.5, 21.5, 2], [87.1, 125.7, 3], [94.2, 127.6, 3], [133.7, 66.2, 1], [139.7, 66.9, 1], [307.1, 435.9, 4]], "BEB_cross_section_Å²": {"10 eV": 0.0293, "12 eV": 0.322, "15 eV": 2.31, "20 eV": 6.12, "30 eV": 11.6, "50 eV": 16.3, "70 eV": 17.4, "100 eV": 17.0, "200 eV": 13.6, "500 eV": 8.2, "1000 eV": 5.04}, "its_peak": {"eV": 75, "Å²": 17.4}, "BEB_rate_coefficient_for_Maxwellian_electrons_m³_per_s": {"kT = 2 eV": {"value": 3.3e-16, "with_the_methods'_highest_and_lowest_ionisation_energies": [3.2e-16, 3.7e-16]}, "kT = 3 eV": {"value": 3e-15, "with_the_methods'_highest_and_lowest_ionisation_energies": [3e-15, 3.2e-15]}, "kT = 5 eV": {"value": 2.1e-14, "with_the_methods'_highest_and_lowest_ionisation_energies": [2.1e-14, 2.2e-14]}, "kT = 10 eV": {"value": 1.2e-13, "with_the_methods'_highest_and_lowest_ionisation_energies": [1.2e-13, 1.2e-13]}}, "on_G₀W₀'s_levels": {"G₀W₀_levels_[binding_eV,kinetic_eV,electrons,make-up]": [[9.7, 58.1, 1, "45% S 3p, 38% Cl 3p"], [10.1, 67.5, 1, "84% Cl 3p"], [10.5, 53.2, 1, "90% Cl 3p"], [10.8, 34.0, 1, "74% Cl 3p"], [10.8, 42.8, 2, "72% Cl 3p"], [11.1, 34.6, 1, "89% Cl 3p"], [11.2, 27.0, 2, "78% Cl 3p"], [11.3, 125.0, 1, "46% Ni 3d, 38% Cl 3p"], [11.4, 23.4, 1, "77% Cl 3p"], [11.5, 33.1, 1, "92% Cl 3p"], [11.7, 175.2, 1, "70% Ni 3d"], [11.8, 28.9, 1, "95% Cl 3p"], [11.9, 51.2, 1, "39% Cl 3p, 26% S 3p"], [12.8, 96.3, 2, "32% Ni 3d, 29% S 3p"], [12.9, 147.3, 1, "59% Ni 3d"], [13.2, 224.2, 1, "92% Ni 3d"], [13.5, 114.1, 1, "45% Ni 3d, 39% Cl 3p"], [13.9, 65.3, 1, "45% C 2p, 20% H 1s"], [13.9, 178.6, 2, "72% Ni 3d"], [14.0, 36.7, 1, "53% C 2p, 20% H 1s"], [14.6, 220.5, 1, "89% Ni 3d"], [14.8, 182.4, 1, "73% Ni 3d"], [15.4, 44.2, 1, "55% C 2p, 32% H 1s"], [15.5, 28.9, 1, "60% C 2p, 35% H 1s"], [15.9, 30.9, 1, "52% C 2p, 23% H 1s"], [15.9, 41.2, 1, "49% C 2p, 21% H 1s"], [16.4, 24.9, 3, "55% C 2p, 27% H 1s"], [16.6, 38.3, 1, "46% C 2p, 22% H 1s"], [21.0, 27.8, 2, "29% S 3s, 24% H 1s"], [23.8, 16.4, 4, "91% Cl 3s"], [23.9, 34.7, 2, "51% C 2s, 33% H 1s"], [26.4, 21.2, 2, "40% S 3s, 30% C 2s"], [75.2, 125.4, 3, "100% Ni 3p", "DFT's"], [78.1, 126.6, 3, "100% Ni 3p", "DFT's"], [116.3, 66.0, 1, "99% Ni 3s", "DFT's"], [118.9, 66.4, 1, "99% Ni 3s", "DFT's"], [281.1, 435.5, 4, "99% C 1s", "DFT's"]], "BEB_cross_section_Å²": {"10 eV": 0.0119, "12 eV": 0.642, "15 eV": 2.82, "20 eV": 6.84, "30 eV": 12.7, "50 eV": 17.8, "70 eV": 19.1, "100 eV": 18.8, "200 eV": 15.4, "500 eV": 9.42, "1000 eV": 5.83}, "its_peak": {"eV": 78, "Å²": 19.1}, "BEB_rate_coefficient_for_Maxwellian_electrons_m³_per_s": {"kT = 2 eV": 4.2e-16, "kT = 3 eV": 3.6e-15, "kT = 5 eV": 2.4e-14, "kT = 10 eV": 1.3e-13}, "agreement": "Its first level, at 9.74 eV, is 2% above ωB97M-V's vertical ionisation energy. Its peak is 10% above that on Hartree–Fock's levels, and its rate at kT = 3 eV is 20% above theirs."}, "in_ωB97M-V": {"dipole_moment_D": 5.56, "mean_polarisability_Å³": 15.2}, "atoms_in_ωB97X-D3(BJ)_Å": "Ni 0.000 0.000 0.000; Cl -1.276 -1.659 -0.422; Cl 0.760 1.978 -0.255; C 3.148 -0.182 0.858; S 1.611 -0.970 1.352; C 1.830 -2.615 0.664; H 3.083 0.861 1.162; H 3.272 -0.229 -0.223; H 3.978 -0.673 1.365; H 0.903 -3.158 0.839; H 2.012 -2.559 -0.409; H 2.660 -3.106 1.172", "notes_on_the_results": {"doubts": ["In ωB97M-V, NiCl2(SMe2)⁺ at the neutral's structure is a mixture of spins (⟨S²⟩ is 1.20, against 0.75 for a pure doublet), and no energy is corrected for that."]}, "run_times": ["ωB97X-D3(BJ) relaxations of a neutral species, with its vibrations, and its single points in four functionals and with spin–orbit coupling, and its ions at that structure, its Hartree–Fock orbitals and its dipole in small fields, in PySCF (12 atoms): 2,013 s on 8 vCPUs (AMD EPYC).", "ωB97X-D3(BJ) single points of a neutral and its cation, with the neutral's Hartree–Fock orbitals and G0W0 levels, in PySCF (12 atoms): 255 s on 4 vCPUs (Intel Xeon)."]}